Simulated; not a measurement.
{"formula": "RbBrO3", "space_group": "R3m", "property": "Seebeck coefficient against doping and temperature", "of": {"carriers": "holes"}, "method": {"name": "Boltzmann equation at a constant relaxation time, on r²SCAN's bands with spin–orbit coupling", "program": "The DFT code and BoltzTraP2 26.3.1", "known_error": "In our only tests with gaps over 1 eV in r²SCAN, on three oxides and TiCoSb, whose gaps reach 2.2 eV, it fell short of all 14 measured coefficients, typically by a third."}, "notes": ["BoltzTraP2 interpolated the bands from 113 k-points that symmetry leaves distinct, and misses further points near the edges by about 1 meV.", "Each mass is that of one parabolic band with as many holes and the same conductivity or Seebeck coefficient.", "The values without an axis are for grains of all orientations side by side.", "While one sign of carrier conducts, the coefficient depends on how the relaxation time changes with energy, and not on its length. The second set of values has scattering in proportion to the density of states, which in doped crystals missed measurements by more, nearly always falling short, and sometimes had the wrong sign.", "Doping only moves the Fermi level in the static crystal's bands, which is crude at 10²¹ per cm³. Phonon drag and polarons are left out, and whether the crystal can be so doped or so heated isn't calculated.", "The remaining notes are on the crystal's structure and ground state.", "The gap in r²SCAN is typically 20 to 30% too narrow, by our tests."], "caution": "Some of these results are doubtful; see the notes after them.", "values": {"net_doping_per_cm3": [1e+18, 1e+19, 1e+20, 1e+21], "seebeck_coefficient_microvolt_per_K": {"300 K": [626, 428, 236, 87], "600 K": [732, 534, 338, 165], "900 K": [800, 602, 405, 219]}, "seebeck_coefficient_with_scattering_by_density_of_states_microvolt_per_K": {"300 K": [566, 369, 180, 36], "600 K": [657, 459, 263, 85], "900 K": [716, 518, 321, 133]}, "seebeck_coefficient_by_axis_microvolt_per_K": {"a": {"300 K": [632, 435, 243, 95], "600 K": [750, 552, 357, 187], "900 K": [824, 626, 429, 243]}, "c": {"300 K": [622, 424, 232, 81], "600 K": [719, 521, 325, 147], "900 K": [779, 581, 384, 196]}}, "conductivity_over_relaxation_time_1e18_per_ohm_m_s": {"300 K": [0.011, 0.11, 1.0, 8.7], "600 K": [0.0085, 0.085, 0.84, 7.3], "900 K": [0.0066, 0.066, 0.65, 5.9]}, "conductivity_over_relaxation_time_by_axis_1e18_per_ohm_m_s": {"a": {"300 K": [0.0061, 0.061, 0.6, 5.4], "600 K": [0.0054, 0.054, 0.53, 4.9], "900 K": [0.0046, 0.046, 0.46, 4.3]}, "c": {"300 K": [0.02, 0.2, 1.9, 15], "600 K": [0.015, 0.15, 1.5, 12], "900 K": [0.011, 0.11, 1.0, 9.1]}}, "fermi_level_below_the_valence_band_top_eV": {"300 K": [-0.13, -0.06, 0.0, 0.11], "600 K": [-0.31, -0.19, -0.07, 0.07], "900 K": [-0.53, -0.36, -0.18, 0.02]}, "conductivity_mass_in_electron_masses": {"300 K": [2.7, 2.7, 2.7, 3.2], "600 K": [3.3, 3.3, 3.4, 3.8], "900 K": [4.3, 4.3, 4.3, 4.8]}, "seebeck_mass_in_electron_masses": {"300 K": [2.8, 2.8, 2.8, 3.0], "600 K": [3.2, 3.2, 3.2, 3.5], "900 K": [3.6, 3.6, 3.6, 3.8]}, "highest_power_factor_over_relaxation_time_1e10_W_per_m_K2_s": {"300 K": 7.2, "600 K": 20, "900 K": 28}, "doping_at_that_power_factor_per_cm3": {"300 K": 4e+20, "600 K": 1e+21, "900 K": 1e+21}, "seebeck_coefficient_at_that_power_factor_microvolt_per_K": {"300 K": 136, "600 K": 165, "900 K": 219}, "gap_of_these_bands_eV": 4.31}, "structure": {"cell": {"a": 6.204, "c": 8.099}, "sites": [["Rb", "3a", 0, 0, 0], ["Br", "3a", 0, 0, 0.4731], ["O", "9b", 0.1409, 0.8591, 0.3877]], "relaxed_in": "r²SCAN", "starting_structure": "a calculated one from the Materials Project"}, "ground_state": {"method": "r²SCAN", "program": "dft", "energy_above_hull_meV_per_atom": 134, "magnetic_order": "none"}, "notes_on_the_results": {"notes": ["The bands have a gap of 4.31 eV, against a gap of 4.40 eV without spin–orbit coupling.", "Within 0.3 eV of their top, the valence bands have maxima at the zone-boundary point k = (0, 0, 1.5) (one valley) and at the zone-boundary point k = (0, 0, 1.5) (one valley, 0.22 eV lower). Here k is in the reciprocal axes of the conventional cell. Valleys with a barrier of under 15 meV between them count as one.", "The highest power factor is sought among the dopings of 10¹⁷ to 10²¹ per cm³ that give the coefficient the carriers' own sign, and leave the Fermi level within 0.5 eV of the gap. At 600 and 900 K it is still rising at one of those limits.", "The remaining notes are on the crystal's structure and ground state.", "Learned potentials relaxed some other structures of this formula and put them higher, and DFT didn't calculate them, so one may still be lower."]}, "run_times": {"this_property": ["r²SCAN+SOC single point with band energies, 2 runs (5 atoms, 108 k-points): 8 s (bands at 3 k-points) and 19 s (bands at 58 k-points) on 4 vCPUs (Intel Xeon).", "r²SCAN+SOC single point with band energies (5 atoms, 108 k-points, bands at 76 k-points): 18 s on 16 vCPUs (Intel Xeon).", "BoltzTraP2, band interpolation and Boltzmann transport (5 atoms, 14 bands, 113 irreducible k-points): 14 s on 4 vCPUs (AMD EPYC).", "BoltzTraP2, band interpolation and search for valleys (5 atoms, 14 bands, 113 irreducible k-points): 3 s on 4 vCPUs (AMD EPYC).", "Together these used 7.7 vCPU-minutes."]}}